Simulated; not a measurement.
{"formula": "AcSbBr6", "space_group": "C2/m", "property": "band gap", "method": {"name": "HSE06, without phonons or spin–orbit coupling, but for the values that name the coupling", "program": "dft", "known_error": "In our tests on 31 oxides and halides of Zn, Cd, Ga, In, Ge, Sn or Sb, HSE06's gap was nearly always narrower than the measured one, by 0.55 eV on average."}, "notes": ["HSE06's band edges were sought on its k-mesh, at points where the ground state's bands lie at or near their edges, and where its own levels pointed to a narrower gap. So a place that symmetry doesn't fix is usually taken from those bands, and is only rough.", "The change that spin–orbit coupling makes to the gap is from HSE06 made self-consistent with it.", "Coordinates of k are in the reciprocal axes of the conventional cell."], "values": {"band_gap_eV": 3.24, "gap_type": "indirect", "valence_top_at": "zone-boundary point k = (0, 0, 0.5)", "conduction_bottom_at": "near k = (0.33, 1, −0.17)", "least_direct_gap_eV": 3.3, "least_direct_gap_at": "zone-boundary point k = (0, 0, 0.5)", "band_gap_with_spin_orbit_eV": 3.09, "gap_type_with_spin_orbit": "indirect, but nearly direct", "least_direct_gap_with_spin_orbit_eV": 3.1}, "structure": {"cell": {"a": 7.274, "b": 11.612, "c": 7.183, "beta": 106.4}, "sites": [["Ac", "2a", 0, 0, 0], ["Sb", "2d", 0, 0.5, 0.5], ["Br", "4i", 0.2423, 0, 0.7235], ["Br", "8j", 0.2209, 0.3303, 0.742]], "relaxed_in": "r²SCAN+rVV10", "starting_structure": "a calculated one from the Alexandria database"}, "ground_state": {"method": "r²SCAN+rVV10", "program": "dft", "energy_above_hull_meV_per_atom": 124, "band_gap_eV": 2.82, "band_gap_with_spin_orbit_eV": 2.67, "magnetic_order": "none"}, "run_times": {"this_property": ["HSE06 single point with band energies, 2 runs (8 atoms): 13 s (18 k-points, bands at 1 k-point) and 18 s (30 k-points, bands at 7 k-points) on 16 vCPUs (Intel Xeon).", "HSE06+SOC single point with band energies (8 atoms, 18 k-points, bands at 1 k-point): 4.2 min on 32 vCPUs (Intel Xeon).", "Together these used 2.4 vCPU-hours."]}}